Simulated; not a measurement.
{"formula": "KIO2F2", "space_group": "Pca2_1", "property": "Bader charges", "method": {"name": "r²SCAN, with Bader's analysis of the density", "program": "our DFT code", "known_error": "In our tests on over 100 crystals, our DFT code's and VASP's mean charges of an element differed by 0.01 e in the median, and by about 0.3 e at most, in perchlorates, where our DFT code's match a calculation with all the electrons."}, "notes": ["A Bader charge is not an oxidation state: in a salt it's usually smaller, and in an alloy it also counts how the atoms share the space.", "Our own script averages the atoms' charges, and gives any maximum of the density on a bond between two like atoms of a non-metal or metalloid to those atoms.", "The values leave out spin–orbit coupling.", "The remaining notes are on the crystal's structure and ground state.", "The gap of a halide in r²SCAN is typically 25 to 35% too narrow, by our tests.", "With spin–orbit coupling a gap in r²SCAN is usually too narrow, so it needn't be nearer the real one than the gap without."], "structure": {"cell": {"a": 8.296, "b": 6.076, "c": 8.319}, "sites": [["K", "4a", 0.2108, 0.0374, 0], ["I", "4a", -0.003, 0.4319, 0.2838], ["O", "4a", 0.0433, 0.6527, 0.9853], ["O", "4a", 0.2002, 0.3386, 0.2606], ["F", "4a", 0.0692, 0.7278, 0.3635], ["F", "4a", 0.0794, 0.8706, 0.7069]], "relaxed_in": "r²SCAN", "starting_structure": "a calculated one from the Materials Project"}, "values": {"mean_charges_e": {"K": 0.9, "I": 2.82, "O": -1.14, "F": -0.73}, "mean_basin_volumes_Å3": {"K": 19.9, "I": 15.7, "O": 18.0, "F": 16.6}}, "ground_state": {"method": "r²SCAN", "program": "our DFT code", "energy_above_hull_meV_per_atom": 0, "magnetic_order": "none"}, "run_times": {"this_property": ["Our DFT code, r²SCAN single point with Bader charges (24 atoms, 96 k-points): 15 s on 16 vCPUs (AMD EPYC)."]}}